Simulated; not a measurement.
{"formula": "YTe", "space_group": "P6_3/mmc", "property": "band gap", "method": {"name": "HSE06, without phonons or spin–orbit coupling, but for the values that name the coupling", "program": "dft", "known_error": "In our tests HSE06 closed several narrow gaps, of up to 0.3 eV, and an optical one of 0.75 eV. A zero can also be false where the real crystal has a lower symmetry."}, "notes": ["The calculation keeps the crystal's symmetry, so it could miss a gap that needs orbitals or charges to order, or atoms to pair."], "values": {"band_gap_eV": 0.0, "band_gap_with_spin_orbit_eV": 0.0}, "measured": ["Measured on TeY (Fm-3m): band gap 0 eV (a metal, no gap)."], "structure": {"cell": {"a": 4.276, "c": 14.66}, "sites": [["Y", "4f", "1/3", "2/3", 0.6179], ["Te", "2a", 0, 0, 0], ["Te", "2c", "1/3", "2/3", 0.25]], "relaxed_in": "r²SCAN+rVV10", "starting_structure": "a calculated one from the Open Quantum Materials Database"}, "ground_state": {"method": "r²SCAN+rVV10", "program": "dft", "energy_above_hull_meV_per_atom": 0, "band_gap_eV": 0.0, "band_gap_with_spin_orbit_eV": 0.0, "magnetic_order": "none"}, "notes_on_the_results": {"notes": ["When HSE06 is made self-consistent with spin–orbit coupling, there is still no gap."]}, "run_times": {"this_property": ["HSE06 single point with band energies (8 atoms, 98 k-points, bands at 9 k-points): 30 s on 16 vCPUs (AMD EPYC).", "r²SCAN+SOC single point with band energies (8 atoms, 192 k-points, with a search for the band edges over many further k-points): 13 s on 16 vCPUs (AMD EPYC).", "HSE06+SOC single point with band energies (8 atoms, 98 k-points, bands at 4 k-points): 2.6 min on 32 vCPUs (AMD EPYC).", "r²SCAN single point, 2 runs (8 atoms): 5 s (54 k-points) and 16 s (576 k-points) on 4 vCPUs (AMD EPYC).", "r²SCAN single point with band energies (8 atoms, 243 k-points, bands at 101 k-points): 24 s on 4 vCPUs (AMD EPYC).", "Together these used 97 vCPU-minutes."]}}